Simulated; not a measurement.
{"formula": "K2MnTe2", "space_group": "Ibam", "property": "band gap", "method": {"name": "HSE06, without phonons or spin–orbit coupling, but for the values that name the coupling", "program": "dft", "known_error": "In our tests on eight chalcogenides of divalent manganese, HSE06 missed the measured gap by 0.3 eV on average, and was about 1 eV too narrow in the one oxide."}, "notes": ["HSE06's band edges were sought on its k-mesh, at points where the ground state's bands lie at or near their edges, and where its own levels pointed to a narrower gap. So a place that symmetry doesn't fix is usually taken from those bands, and is only rough.", "Excitations within a partly filled d shell can absorb light far below this gap.", "That is with the moments along c, and is only an estimate, since a magnet's band edges may be other states in the two methods.", "Coordinates of k are in the reciprocal axes of the conventional cell.", "The remaining notes are on the crystal's structure and ground state.", "r²SCAN+rVV10 can choose the wrong magnetic order, or give one to a crystal that really has none."], "values": {"band_gap_eV": 3.3, "gap_type": "indirect", "valence_top_at": "near k = (0, 0, 0.44)", "conduction_bottom_at": "Γ", "least_direct_gap_eV": 3.43, "least_direct_gap_at": "Γ", "band_gap_with_spin_orbit_eV": 3.15}, "structure": {"cell": {"a": 7.399, "b": 14.101, "c": 6.797}, "sites": [["K", "8j", 0.1757, 0.357, 0], ["Mn", "4a", 0, 0, 0.25], ["Te", "8j", 0.201, 0.1089, 0]], "relaxed_in": "r²SCAN+rVV10", "starting_structure": "a measured one from the Crystallography Open Database"}, "ground_state": {"method": "r²SCAN+rVV10", "program": "dft", "energy_above_hull_meV_per_atom": 0, "band_gap_eV": 2.66, "band_gap_with_spin_orbit_eV": 2.5, "magnetic_order": "antiferromagnetic"}, "notes_on_the_results": {"notes": ["The gap with spin–orbit coupling is HSE06's, less the 0.15 eV that the coupling takes from the gap in r²SCAN+rVV10 on this structure."]}, "run_times": {"this_property": ["HSE06 single point with band energies (10 atoms, 3×3×3 k-mesh, bands at 7 k-points, spin-polarised): 99 s on 16 vCPUs (AMD EPYC)."]}}